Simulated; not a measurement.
{"formula": "Cd2TeS", "space_group": "I-42d", "property": "electronic permittivity and Born charges", "method": {"name": "HSE06 perturbation theory, with the ions held, on the structure from r²SCAN+rVV10", "program": "dft", "known_error": "In our tests of HSE06 on 19 crystals without moments, the electronic permittivity was typically 2% from the measured one, and at worst 35% too low."}, "notes": ["Those differ slightly, which adds to the error of any difference between the runs, and can by itself fail a check.", "The indices and the reflectance, at normal incidence, hold well below the gap and above the vibrations, and the polarisability is by Clausius and Mossotti's relation. A single permittivity is a mean over directions, and the single index and the reflectance follow from the mean electronic permittivity. The principal indices are listed lowest first, and the birefringence is their spread.", "Tensors have x along a and y in the plane of a and b, and a Born tensor is that of the atom at its site's listed position, with a row for each direction of the field.", "The structure's stability wasn't tested in HSE06.", "The values leave out spin–orbit coupling.", "The remaining notes are on the crystal's structure and ground state.", "Without spin–orbit coupling, a narrow gap in r²SCAN+rVV10 of a compound of Sb, Te, Hg or Tl can be too wide as well as too narrow.", "With spin–orbit coupling a gap in r²SCAN+rVV10 is usually too narrow, so it needn't be nearer the real one than the gap without."], "caution": "Some of these results are doubtful; see the notes after them.", "structure": {"cell": {"a": 6.185, "c": 12.311}, "sites": [["Cd", "8d", 0.2867, 0.25, 0.125], ["Te", "4a", 0, 0, 0], ["S", "4b", 0, 0, 0.5]], "relaxed_in": "r²SCAN+rVV10", "starting_structure": "a calculated one from the Alexandria database"}, "values": {"electronic_permittivity": 6.21, "refractive_index": 2.49, "principal_refractive_indices": [2.487, 2.487, 2.503], "birefringence": 0.016, "reflectance_below_the_gap": 0.183, "electronic_polarisability_Å3_per_formula_unit": 17.8, "electronic_permittivity_tensor": [[6.19, 0, 0], [0, 6.19, 0], [0, 0, 6.27]], "born_charges_e": [{"site": "Cd", "mean": 2.23, "tensor": [[2.26, 0, 0], [0, 2.22, -0.01], [0, 0.05, 2.21]]}, {"site": "Te", "mean": -1.92, "tensor": [[-1.97, 0.08, 0], [-0.08, -1.97, 0], [0, 0, -1.82]]}, {"site": "S", "mean": -2.55, "tensor": [[-2.52, -0.14, 0], [0.14, -2.52, 0], [0, 0, -2.6]]}]}, "ground_state": {"method": "r²SCAN+rVV10", "program": "dft", "energy_above_hull_meV_per_atom": 19, "magnetic_order": "none"}, "notes_on_the_results": {"notes": ["The field's k-mesh was a little too coarse. So HSE06's response is corrected by two thirds of the change that r²SCAN shows from that mesh to a converged one, since HSE06's electronic permittivity changed by about that share in our tests. Uncorrected, the mean electronic permittivity is 6.16.", "Where the gap without exact exchange is narrow or closed, as it is here, HSE06's electronic permittivity can be far off.", "The remaining notes are on the crystal's structure and ground state.", "Learned potentials relaxed some other structures of this formula and put them higher, and DFT didn't calculate them, so one may still be lower."]}, "run_times": {"this_property": ["HSE06 single point (8 atoms, 32 k-points): 19 s on 16 vCPUs (AMD EPYC).", "HSE06 DFPT permittivity and Born charges with their ground state (8 atoms, 32 k-points): 10 min on 16 vCPUs (AMD EPYC).", "HSE06 DFPT permittivity and Born charges with their ground state (8 atoms, 147 k-points): 40 min on 32 vCPUs (AMD EPYC).", "r²SCAN DFPT permittivity and Born charges with their ground state (8 atoms, 32 k-points): 2.4 min on 4 vCPUs (AMD EPYC).", "r²SCAN DFPT permittivity and Born charges with their ground state (8 atoms, 147 k-points): 3.4 min on 16 vCPUs (AMD EPYC).", "r²SCAN DFPT permittivity and Born charges with their ground state (8 atoms, 5×5×5 k-mesh, 7×7×7 k-mesh for the density and further k-points of its own for the field's response): 42 s on 16 vCPUs (AMD EPYC).", "Together these used 26 vCPU-hours."]}}